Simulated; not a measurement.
{"formula": "CsReF8", "space_group": "P4/nmm", "property": "Seebeck coefficient against doping and temperature", "of": {"carriers": "electrons"}, "method": {"name": "Boltzmann equation at a constant relaxation time, on r²SCAN's bands with spin–orbit coupling", "program": "The DFT code and BoltzTraP2 26.3.1", "known_error": "In our only tests with gaps over 1 eV in r²SCAN, on three oxides and TiCoSb, whose gaps reach 2.2 eV, it fell short of all 14 measured coefficients, typically by a third."}, "notes": ["BoltzTraP2 interpolated the bands from 24 k-points that symmetry leaves distinct, and misses further points near the edges by about 1 meV.", "Each mass is that of one parabolic band with as many electrons and the same conductivity or Seebeck coefficient.", "While one sign of carrier conducts, the coefficient depends on how the relaxation time changes with energy, and not on its length. The second set of values has scattering in proportion to the density of states, which in doped crystals missed measurements by more, nearly always falling short, and sometimes had the wrong sign.", "Doping only moves the Fermi level in the static crystal's bands, which is crude at 10²¹ per cm³. Phonon drag and polarons are left out, and whether the crystal can be so doped or so heated isn't calculated.", "The remaining notes are on the crystal's structure and ground state.", "The gap of a halide in r²SCAN is typically 25 to 35% too narrow, by our tests."], "caution": "Some of these results are doubtful; see the notes after them.", "values": {"net_doping_per_cm3": [1e+18, 1e+19, 1e+20, 1e+21], "seebeck_coefficient_microvolt_per_K": {"300 K": [-800, -602, -403, -198], "600 K": [-810, -611, -412, -207], "900 K": [-812, -613, -414, -209]}, "seebeck_coefficient_with_scattering_by_density_of_states_microvolt_per_K": {"300 K": [-810, -611, -412, -209], "600 K": [-814, -615, -416, -211], "900 K": [-814, -615, -416, -211]}, "seebeck_coefficient_by_axis_microvolt_per_K": {"a": {"300 K": [-775, -576, -378, -185], "600 K": [-820, -622, -423, -223], "900 K": [-826, -627, -429, -226]}, "c": {"300 K": [-801, -602, -403, -199], "600 K": [-809, -611, -412, -207], "900 K": [-811, -613, -414, -209]}}, "conductivity_over_relaxation_time_1e18_per_ohm_m_s": {"300 K": [0.0018, 0.018, 0.18, 1.8], "600 K": [0.0013, 0.013, 0.13, 1.2], "900 K": [0.00091, 0.0091, 0.091, 0.85]}, "conductivity_over_relaxation_time_by_axis_1e18_per_ohm_m_s": {"a": {"300 K": [7.1e-05, 0.00071, 0.007, 0.061], "600 K": [4.7e-05, 0.00047, 0.0047, 0.044], "900 K": [3.6e-05, 0.00036, 0.0036, 0.034]}, "c": {"300 K": [0.0054, 0.054, 0.53, 5.1], "600 K": [0.0037, 0.037, 0.37, 3.4], "900 K": [0.0027, 0.027, 0.26, 2.5]}}, "fermi_level_above_the_conduction_band_bottom_eV": {"300 K": [-0.2, -0.14, -0.08, -0.01], "600 K": [-0.43, -0.31, -0.19, -0.06], "900 K": [-0.67, -0.49, -0.31, -0.12]}, "conductivity_mass_in_electron_masses": {"300 K": [15, 15, 15, 16], "600 K": [22, 22, 23, 24], "900 K": [31, 31, 31, 33]}, "seebeck_mass_in_electron_masses": {"300 K": [11, 11, 11, 9.5], "600 K": [5.8, 5.8, 5.7, 5.1], "900 K": [3.9, 3.9, 3.9, 3.5]}, "highest_power_factor_over_relaxation_time_1e10_W_per_m_K2_s": {"300 K": 6.9, "600 K": 5.1, "900 K": 3.7}, "doping_at_that_power_factor_per_cm3": {"300 K": 1e+21, "600 K": 1e+21, "900 K": 1e+21}, "seebeck_coefficient_at_that_power_factor_microvolt_per_K": {"300 K": -198, "600 K": -207, "900 K": -209}, "gap_of_these_bands_eV": 2.25}, "structure": {"origin_choice": 2, "cell": {"a": 7.871, "c": 5.106}, "sites": [["Cs", "2a", 0.75, 0.25, 0], ["Re", "2c", 0.25, 0.25, 0.3856], ["F", "8i", 0.25, 0.0467, 0.583], ["F", "8j", 0.1068, 0.1068, 0.1816]], "relaxed_in": "r²SCAN", "starting_structure": "a calculated one from the Materials Project"}, "ground_state": {"method": "r²SCAN", "program": "dft", "energy_above_hull_meV_per_atom": 0, "magnetic_order": "none"}, "notes_on_the_results": {"notes": ["The electrons are so heavy that they may hop rather than move in bands, which the calculation assumes.", "The bands have a gap of 2.25 eV, against a gap of 2.26 eV without spin–orbit coupling.", "Within 0.3 eV of their bottom, the conduction bands have minima at Γ (one valley) and at M (one valley, 0.01 eV higher). Valleys with a barrier of under 15 meV between them count as one.", "The values without an axis are for grains of all orientations side by side. It can conduct under 5% as well in the plane of a and b as it does at best, so the coefficient there is of little use.", "The highest power factor is sought among the dopings of 10¹⁷ to 10²¹ per cm³ that give the coefficient the carriers' own sign, and leave the Fermi level within 0.5 eV of the gap. At 300, 600 and 900 K it is still rising at one of those limits."]}, "run_times": {"this_property": ["r²SCAN+SOC single point with band energies, 2 runs (20 atoms, 45 k-points): 28 s (bands at 24 k-points) and 43 s (bands at 40 k-points) on 16 vCPUs (Intel Xeon).", "BoltzTraP2, band interpolation and Boltzmann transport (20 atoms, 20 bands, 24 irreducible k-points): 2 s on 4 vCPUs (AMD EPYC).", "BoltzTraP2, band interpolation and search for valleys (20 atoms, 20 bands, 24 irreducible k-points): 1 s on 4 vCPUs (AMD EPYC).", "Together these used 19 vCPU-minutes."]}}